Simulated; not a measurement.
{"formula": "RuZn3", "space_group": "I4/mmm", "property": "surface energy and work function", "of": {"face": "(1 1 4)", "termination": "RuZn3, with RuZn3 at 2.18 Å beneath it as cut"}, "method": {"name": "r²SCAN on a slab", "program": "dft", "known_error": "In our r²SCAN tests on four faces of Fe and Ni, work functions were 0.25 to 1.0 eV too low, and Fe's mean surface energy matched measurement; other magnets' are untested."}, "notes": ["The slab was started in the crystal's magnetic order, and no other was tried at the face.", "The surface stress is rough: in our test on one face of a metal, it went from 0.8 to 1.9 N/m with the mesh and the thickness.", "The moments are sizes, for each element's outermost atoms, however deep those lie. Each is within a sphere whose radius is about 0.4 of its atom's shortest bond, so a change in that bond at the face changes the value by that alone.", "The cut breaks 24.2 Ru–Zn (2.63 to 2.77 Å) and 24.2 Zn–Zn (2.63 to 2.74 Å) bonds per nm², for the two new faces together.", "The slab is bare and stoichiometric. A learned potential (PET-OMat) chose its cut and starting positions, from which r²SCAN relaxed it. A reconstruction may have been missed, and no other thickness was tried.", "The remaining notes are on the crystal's structure and ground state.", "r²SCAN can give a metal moments that are too large, or that the real one lacks, and can choose the wrong order."], "caution": "The crystal's structure or ground state is in some doubt; see the notes after the results.", "structure": {"cell": {"a": 3.717, "c": 15.643}, "sites": [["Ru", "4e", 0, 0, 0.119], ["Zn", "4c", 0, 0.5, 0], ["Zn", "4d", 0, 0.5, 0.25], ["Zn", "4e", 0, 0, 0.3714]], "relaxed_in": "r²SCAN", "starting_structure": "a measured one from the Crystallography Open Database", "slab": {"atoms": 40, "thickness_A": 10.9, "surface_cell": {"a": 5.26, "b": 9.78, "gamma": 74.4}}}, "values": {"surface_energy_J_per_m2": 1.42, "work_function_eV": 4.7, "tensile_surface_stress_averaged_over_directions_N_per_m": 3.0, "outer_atoms_move_out_from_slab_middle_A": {"Ru": -0.21, "Zn": {"least": 0.01, "greatest": 0.14}}, "moment_within_spheres_of_topmost_atoms_μB": {"Ru": 0.16}, "their_moment_within_spheres_in_the_crystal_μB": {"Ru": 0.72}}, "ground_state": {"method": "r²SCAN", "program": "dft", "energy_above_hull_meV_per_atom": 0, "magnetic_order": "antiferromagnetic"}, "notes_on_the_results": {"notes": ["The remaining notes are on the crystal's structure and ground state.", "Learned potentials relaxed some other structures of this formula and put them higher, and DFT didn't calculate them, so one may still be lower.", "The ground state leaves out spin–orbit coupling, which is strong on Ru, and can change or remove the moments, and with them the order and any gap."]}, "run_times": {"this_property": ["The learned potential PET-OMat, first guess at the structure, which DFT may not use (8 atoms): 7 s on 4 vCPUs (AMD EPYC).", "The learned potential PET-OMat, screening and relaxations of candidate slabs, 3 runs (at most 96 atoms): from 31 s (1 face) to 2.5 min (14 faces) on 16 vCPUs (AMD EPYC), summing to 3.6 min.", "r²SCAN relaxation in a fixed cell, 6 runs (spin-polarised, cell with vacuum): from 44 s (32 atoms, 49 k-points, 4 steps) to 6.9 min (48 atoms, 25 k-points, 5 steps) on 16 vCPUs, summing to 17 min.", "r²SCAN single point, 10 runs (spin-polarised): from 63 s (8 atoms, 1,980 k-points) to 12 min (48 atoms, 56 k-points, cell with vacuum) on 16 vCPUs, summing to 41 min.", "Together these used 17 vCPU-hours.", "These runs were for 5 cuts of its faces together."]}}